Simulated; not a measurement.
{"formula": "Al(SO4)(OH)", "space_group": "C2/c", "property": "Raman spectrum", "method": {"name": "harmonic modes at Γ, from force constants, Born charges and Raman tensors by perturbation theory in r²SCAN, with Placzek's formula for a powder's areas at 532 nm and 300 K, off resonance", "program": "The DFT code, with our own scripts for the modes, their symmetries and their areas", "known_error": "In our tests on 40 insulators, half of 110 measured Raman lines were met within 1.4%, and nine in ten within 7%; the line of largest area was the one that is measured strongest in 8 of 10 crystals (whose spectra we took from memory), and no efficiency was set against a measured one."}, "notes": ["Strongest means of largest area. Widths aren't calculated, and a narrow line may stand taller.", "Only a few kinds of bond are examined in naming a mode's motion, so it may also stretch others.", "Wavevectors q are in the reciprocal axes of the conventional cell.", "The remaining notes are on the crystal's structure and ground state.", "The gap in r²SCAN is typically 20 to 30% too narrow, by our tests."], "caution": "Some of these results are doubtful; see the notes after them.", "structure": {"cell": {"a": 7.116, "b": 7.056, "c": 7.016, "beta": 119.27}, "sites": [["Al", "4a", 0, 0, 0], ["H", "4e", 0, 0.2222, 0.25], ["S", "4e", 0, 0.6234, 0.25], ["O", "4e", 0, 0.0853, 0.25], ["O", "8f", 0.0021, 0.2562, 0.5791], ["O", "8f", 0.1881, 0.502, 0.8457]], "relaxed_in": "r²SCAN", "starting_structure": "a calculated one from the Materials Project"}, "values": {"lines_allowed_by_symmetry": 21, "strongest_line_cm-1": 1085, "strongest_line_percent_of_area": 29, "strongest_line_efficiency_1e-9_per_cm_per_sr": 52, "total_efficiency_1e-9_per_cm_per_sr": 180, "lines": [{"frequency_cm-1": 79, "symmetry": "Bg", "area_percent_of_strongest": 10, "kinetic_energy_and_motion": "O 84%; turns SO₄ groups"}, {"frequency_cm-1": 126, "symmetry": "Bg", "area_percent_of_strongest": 3, "kinetic_energy_and_motion": "O 74%"}, {"frequency_cm-1": 153, "symmetry": "Ag", "area_percent_of_strongest": 13, "kinetic_energy_and_motion": "O 96%; turns SO₄ groups"}, {"frequency_cm-1": 224, "symmetry": "Bg", "area_percent_of_strongest": 2, "kinetic_energy_and_motion": "O 53%, H 33%"}, {"frequency_cm-1": 233, "symmetry": "Bg", "area_percent_of_strongest": "<1", "kinetic_energy_and_motion": "O 85%; turns SO₄ groups"}, {"frequency_cm-1": 268, "symmetry": "Ag", "area_percent_of_strongest": 26, "kinetic_energy_and_motion": "O 72%, S 28%; shifts SO₄ groups"}, {"frequency_cm-1": 322, "symmetry": "Bg", "area_percent_of_strongest": 2, "kinetic_energy_and_motion": "O 76%"}, {"frequency_cm-1": 404, "symmetry": "Ag", "area_percent_of_strongest": 11, "kinetic_energy_and_motion": "O 95%; shifts OH groups"}, {"frequency_cm-1": 406, "symmetry": "Bg", "area_percent_of_strongest": "<1", "kinetic_energy_and_motion": "O 65%, H 32%"}, {"frequency_cm-1": 430, "symmetry": "Ag", "area_percent_of_strongest": 15, "kinetic_energy_and_motion": "O 99%; bends SO₄ groups"}, {"frequency_cm-1": 518, "symmetry": "Ag", "area_percent_of_strongest": 12, "kinetic_energy_and_motion": "O 99%; bends SO₄ groups"}, {"frequency_cm-1": 594, "symmetry": "Bg", "area_percent_of_strongest": 1, "kinetic_energy_and_motion": "O 92%; shifts OH groups"}, {"frequency_cm-1": 597, "symmetry": "Bg", "area_percent_of_strongest": 13, "kinetic_energy_and_motion": "O 74%, S 25%; bends SO₄ groups"}, {"frequency_cm-1": 660, "symmetry": "Ag", "area_percent_of_strongest": 27, "kinetic_energy_and_motion": "O 76%, S 24%; bends SO₄ groups"}, {"frequency_cm-1": 667, "symmetry": "Bg", "area_percent_of_strongest": 7, "kinetic_energy_and_motion": "O 72%, S 27%; bends SO₄ groups"}, {"frequency_cm-1": 1085, "symmetry": "Ag", "area_percent_of_strongest": 100, "kinetic_energy_and_motion": "O 95%; stretches S–O symmetrically"}, {"frequency_cm-1": 1096, "symmetry": "Bg", "area_percent_of_strongest": 11, "kinetic_energy_and_motion": "H 39%, O 37%, S 24%; stretches S–O antisymmetrically"}, {"frequency_cm-1": 1139, "symmetry": "Bg", "area_percent_of_strongest": 4, "kinetic_energy_and_motion": "H 42%, O 35%, S 23%; stretches S–O antisymmetrically"}, {"frequency_cm-1": 1142, "symmetry": "Ag", "area_percent_of_strongest": 22, "kinetic_energy_and_motion": "O 62%, S 38%; stretches S–O antisymmetrically"}, {"frequency_cm-1": 1236, "symmetry": "Bg", "area_percent_of_strongest": 8, "kinetic_energy_and_motion": "O 54%, S 34%; stretches S–O antisymmetrically"}, {"frequency_cm-1": 3736, "symmetry": "Ag", "area_percent_of_strongest": 61, "kinetic_energy_and_motion": "H 94%; stretches O–H"}], "optical_modes_by_where_symmetry_allows_them": {"Raman": "9Ag + 12Bg", "infrared": "11Au + 13Bu"}, "mean_electronic_permittivity": 2.59}, "ground_state": {"method": "r²SCAN", "program": "dft", "energy_above_hull_meV_per_atom": 0, "magnetic_order": "none"}, "notes_on_the_results": {"notes": ["In the vibration at 1085 cm⁻¹, with the largest move of an atom taken as 0.1 Å, the first-order changes of length include +0.05 to +0.11 Å for S–O (1.47 to 1.48 Å long) and −0.09 to 0.00 Å for Al–O (1.85 to 1.94 Å long, and changing most at 1.89).", "For the three strongest lines, the sites with at least 15% of the kinetic energy are: O2 (66%) and O3 (30%) in the Ag line at 1085 cm⁻¹; H (94%) in the Ag line at 3736 cm⁻¹; O3 (45%), O2 (31%) and S (24%) in the Ag line at 660 cm⁻¹. An element's sites are numbered in the structure's order.", "Its harmonic spectrum, by frozen waves, has a mode of 71i cm⁻¹ at q = (0, 1/2, 0), so the crystal may distort at 0 K, and all of this is for the undistorted structure."]}, "run_times": {"this_property": ["r²SCAN DFPT Γ-point phonons, permittivity and Born charges with their ground state (16 atoms, 64 k-points, further k-points of its own for the field's response): 21 s on 16 vCPUs (AMD EPYC).", "r²SCAN DFPT Raman tensors and χ⁽²⁾ with their ground state (16 atoms, 3×3×3 k-mesh, 75-point k-mesh for the density and further k-points of its own for the field's response): 19 s on 16 vCPUs (Intel Xeon).", "Together these used 11 vCPU-minutes."]}}